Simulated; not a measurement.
{"formula": "RhSbS3", "space_group": "Pnma", "property": "point defect", "of": {"defect": "Sb vacancy"}, "method": {"name": "HSE06 supercell at one k-point, with the atoms held where r²SCAN left them after a search in PBEsol, and corrected for its size", "program": "VASP 6.6.1, with our DFT code for the band gap and the permittivities, our DFT code for the step to the valence-band top, and pydefect 0.10.1 for the correction", "known_error": "This sort of defect wasn't checked systematically, but donors' levels deeper than 0.1 eV were 0.3 eV from measured ones on average, and anion vacancies' 0.5 eV. Any check of this hybrid's levels against measurement, here or in the notes, used r²SCAN's step from the supercell's highest filled level to the valence-band top. None was repeated with the hybrid's own step, which is used here. That step is calculated in our DFT code, and is taken to be the same in VASP."}, "notes": ["Charges from +1 to −3 were calculated, in a supercell of 60 atoms whose images lie 9.5 Å apart. There, at one mean-value k-point, away from Γ, VASP relaxed 29 defect structures with PBEsol, and then, with r²SCAN, the best at each charge that the defect held. A relaxation stops, often at its first step in the second functional, once it is predicted to gain under 4 meV more in the first or 8 meV in the second, and that gain is counted. One that runs out of steps may have up to 50 meV left. The size correction (after Kumagai and Oba) uses a static permittivity of 17 to 46 by axis.", "At a charge of −1 or above, the vacancy's holes can bond the anions around it in many ways. So further starting structures brought those anions together, or moved one towards the empty site. The most promising new structures, if any, were also relaxed in r²SCAN, and count where it finds them clearly lower. A still lower one isn't ruled out.", "Only the nearest neighbours are listed, so longer bonds may be left out."], "caution": "Some of these results are doubtful; see the notes after them.", "values": {"host_band_gap_eV": 1.24, "stable_charges": null, "transition_levels": [{"charges": "+1/-1", "above_valence_band_eV": null, "below_conduction_band_eV": null}, {"charges": "-1/-2", "above_valence_band_eV": 0.57, "below_conduction_band_eV": 0.67}, {"charges": "-2/-3", "above_valence_band_eV": 0.61, "below_conduction_band_eV": 0.63}]}, "structure": {"cell": {"a": 8.754, "b": 3.666, "c": 12.498}, "sites": [["Rh", "4c", 0.1637, 0.25, 0.048], ["Sb", "4c", 0.0108, 0.25, 0.6697], ["S", "4c", 0.1745, 0.25, 0.4948], ["S", "4c", 0.2989, 0.25, 0.2109], ["S", "4c", 0.4952, 0.25, 0.6014]], "relaxed_in": "r²SCAN", "starting_structure": "a calculated one from the Alexandria database"}, "ground_state": {"method": "r²SCAN", "program": "our DFT code", "energy_above_hull_meV_per_atom": 12, "magnetic_order": "none"}, "notes_on_the_results": {"notes": ["VASP then ran HSE06 on six of the defect's structures and on the perfect cell, with the atoms held. Those are the states that were stable in r²SCAN or might become so, and the hybrid hasn't tested any other charge. The valence-band top is the perfect cell's highest level, moved by HSE06's own step from its k-point to the true top, and the gap of 1.2 eV is HSE06's by our DFT code. These values leave out spin–orbit coupling, which hardly changes the ground state's gap. The step from the perfect cell's highest filled level to the valence-band top is 0.38 eV, by two HSE06 runs in our DFT code on r²SCAN's structures: the perfect supercell at its one k-point, and the crystal's own cell on a k-mesh. Having only one k-point shifts that level, usually downwards through the exact exchange, and counting the step from it cancels that error.", "A hybrid can put a charge's structures and spins in another order than r²SCAN does, and tends to favour bonds between anions. So any other one that r²SCAN had relaxed was to be repeated too, if by r²SCAN's differences of energy it would come within 0.2 eV of being stable in HSE06, or within 0.8 eV where it has more such bonds than r²SCAN's choice. None came so near.", "As the Fermi level rises through the gap, the defect's charge seems to go from +1 to −1, then −2, then −3. (+1/−1) isn't settled: at a charge of 0, its hole might trap itself in so polar a crystal, and no distortion that would trap it was calculated. Whatever that state's energy, the charges +1 and −1 cross 0.08 eV above the valence-band top and 1.16 eV below the conduction-band bottom, so the acceptor level is at least that deep. The charge of +1 may not be stable at all, since the state at a charge of 0 may lie lower. (−1/−2) lies 0.57 eV above the valence-band top and 0.67 eV below the conduction-band bottom. (−2/−3) lies 0.61 eV above the valence-band top and 0.63 eV below the conduction-band bottom.", "Counting from the valence-band top, the study from r²SCAN's energies, in the same gap, has (+1/−1) unsettled at 0.08 eV; (−1/−2) at 0.36 eV; (−2/−3) at 0.68 eV.", "At a charge of −3, its 4 nearest S (at first 2.53 to 2.86 Å away) move about 0.05 Å outwards. At a charge of −2, with one unpaired electron and 51% of the atoms' spin on one S, its 4 nearest S (at first 2.53 to 2.86 Å away) move by up to 0.2 Å outwards. At a charge of −1, one S atom nearby moves 1.0 Å towards the site, and then has 1 S at 2.12 Å and 1 Rh at 2.40 Å. At a charge of +1, one S atom nearby moves 2.0 Å, into the empty site, and then has 2 S at 2.09 to 2.16 Å.", "At a charge of 0, HSE06 leaves a force of 0.8 eV/Å, net of any in the perfect cell, on an atom of a localised state that misses being stable by 0.49 eV, so that state might gain up to some tenths of an eV by relaxing.", "These further numbers aren't settled. By HSE06's own states, at +1, 0, −1, −2 and −3, (0/−1) lies 0.41 eV inside the valence band.", "The charge −2 is stable by only 0.02 eV, which is within this method's error, so it may not be stable at all.", "The remaining notes are on the crystal's structure and ground state.", "Without spin–orbit coupling, a narrow gap in r²SCAN of a compound of Sb, Te, Hg or Tl can be too wide as well as too narrow."]}, "run_times": {"this_property": ["Our DFT code, r²SCAN single point (20 atoms, 30 k-points): 11 s on 4 vCPUs (Intel Xeon).", "Our DFT code, HSE06 single point with band energies (20 atoms, 48 k-points, bands at 6 k-points): 90 s on 32 vCPUs (AMD EPYC).", "Our DFT code, HSE06 single point (20 atoms, 48 k-points): 70 s on 32 vCPUs (AMD EPYC).", "Our DFT code, r²SCAN single point with band energies (20 atoms, 48 k-points, bands at 4 k-points): 37 s on 4 vCPUs (Intel Xeon).", "Our DFT code, r²SCAN DFPT Γ-point phonons, permittivity and Born charges with their ground state (20 atoms, 60 k-points, further k-points of its own for the field's response): 1.9 min on 16 vCPUs (AMD EPYC).", "pydefect, finite-size charge corrections, 45 runs: 2 to 5 s each on 4 vCPUs, summing to 1.9 min.", "Our DFT code, HSE06 single point of the perfect supercell for the step to the valence-band top (60 atoms, 1 k-point): 20 s on 16 vCPUs (Intel Xeon).", "Our DFT code, HSE06 single point with band edges for the step to the valence-band top (20 atoms, 42 k-points): 36 s on 16 vCPUs (Intel Xeon).", "Its runs, timed or not, include those on the perfect crystal, and the semilocal search for the defect's structures."]}}